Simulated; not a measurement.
{"material": "amorphous HfSiO₄", "defect": "Pb in place of Hf", "method": "These results are calculated by density functional theory, in the hybrid HSE06 unless a key names another functional. The film is modelled by 6 periodic cells, with no surface, which were chosen from 8 for a low energy, a wide gap and few dangling bonds. First the learned potential PET-MAD-S 1.6 quenched them from the melt at about 70 K/ps, with springs to keep hot anions from pairing. r²SCAN then aged each by keeping whichever of over 100 local disturbances lowered it, and r²SCAN+rVV10 relaxed it to zero stress. Plain r²SCAN then relaxed its atoms once more. Each site is a random Hf atom of a cell. The film only relaxes about the defect, and isn't melted or annealed with it, so an impurity that was there during growth may be bonded otherwise. Our plane-wave PAW DFT code relaxed each charge at fixed volume and spin, first in r²SCAN (500 eV) from distorted starts and from the neighbouring charges' structures, and then in HSE06 (450 eV) from the best of those, at Γ. Spin–orbit coupling and zero-point motion are left out. Charged cells have Kumagai and Oba's correction, and vertical levels that of Gake et al., both in our own code, with the film's dielectric constants from perturbation theory in r²SCAN, at Γ in one to three of its cells.", "known_error": "In our tests, mostly on vacancies, H and main-group guests in oxides and nitrides, a site's thermodynamic level in HSE06 moved by 0.05 eV in VASP at the same structures (root mean square), by 0.2 in a cell four times as large, and by 0.2 with 60% more starts, which moved a mean of six sites by 0.1. Most hardly moved, and a few by 1 eV or more. Those starts moved HSE06's vertical levels by 0.4 eV, and formation energies in both HSE06 and r²SCAN by 0.2, apart from two sites in Si₃N₄. Where we compared them, HSE06's gaps of such cells lay from about 1.5 eV under measured ones (SiO₂ and AlN) to about 1 over (Nb₂O₅), so whether a level near an edge is in a real film's gap isn't settled.", "check_against_measurements": "In HSE06, eleven vertical levels in amorphous oxides were 0.9 eV from measured absorption, photoemission and detrapping energies (root mean square), which misses our bar of 0.6, though an absorption also has the attraction that these leave out. The error in a change was 1.2 eV, against 2.1 for predicting none. HSE06's thermodynamic levels in two silicate glasses failed against redox potentials in melts: under 80% of pairs were in order, and changes were worse than predicting none. A melt compensates each charge and these cells don't, and the errors follow the defect's charge, by about 1 eV for each unit.", "definitions": "A level is the Fermi level at which two relaxed charges are equal in energy, whatever barrier lies between them. A vertical level keeps the atoms of its first charge, and has no attraction between electron and hole. Each method's edges are its own highest filled and lowest empty levels of the same cell with nothing added. They can be tail states, and they and the film's own traps can lie on the miscoordinated atoms that a fast quench leaves. U is the level at which a charge gains an electron less that at which it loses one. It is given only at sites where every carrier is on or beside the defect, and the spin on the Pb changes in both steps with no bond between anions made or broken, so its mean needn't be the difference of the mean levels. A carrier counts as spread if under about half of it lies in a sphere of 15 atoms' volume. So small a cell can't hold a shallow, hydrogen-like state. A state with no unpaired electron is spin-restricted. Each method has its own state of each charge, which is the lowest that it found, except that one with a spread carrier has to be 0.7 eV lower to count, and one with a carrier trapped elsewhere 0.5 eV. Charges that weren't tried can be lower, as the film itself can trap further carriers. A bond is any contact within 0.45 Å of the covalent radii's sum that no third atom bridges at over 80°. Formation energies have the Fermi level at the method's own valence edge, and exchange atoms with fcc Pb and hcp Hf. They leave out what the glass itself gained, where undoing the defect shows a gain. If the Pb held all the change, its formal valence would be the charge plus 4. An atom's spin or share is that in its Voronoi cell.", "charges_tried": ["+1", "0", "−1", "−2"], "site": "6 of 6", "place_angstrom": [3.26, 10.63, 8.06], "bonds_of_the_Hf_that_was_there_in_r2scan": "O at 1.94, O at 1.95, O at 2.14, O at 2.15, O at 2.23, O at 2.24 Å", "the_host_cells_atoms_by_number_of_bonds_in_r2scan": {"Hf": {"5": 3, "6": 12, "7": 3}, "O": {"2": 36, "3": 36}, "Si": {"4": 18}}, "structure_before_relaxing_made_from_the_r2scan_host": {"lattice_angstrom": [[11.503, -0.005, 0.246], [-0.005, 11.708, -0.087], [0.246, -0.087, 11.244]], "positions_angstrom": {"Hf1": [4.73, 9.12, 5.4], "Hf2": [11.22, 11.03, 1.56], "Hf3": [6.1, 2.56, 10.02], "Hf4": [11.15, 4.14, 5.41], "Hf5": [0.31, 0.24, 9.45], "Hf6": [7.0, 9.18, 3.42], "Hf7": [7.96, 3.81, 1.02], "Hf8": [5.01, 0.48, 4.88], "Hf9": [8.44, 10.36, 5.98], "Hf10": [10.75, 2.57, 1.66], "Hf11": [3.76, 6.9, 3.51], "Hf12": [0.2, 5.58, 2.58], "Hf13": [6.19, 4.19, 4.73], "Hf14": [1.15, 3.53, 7.86], "Hf15": [9.31, 4.44, 9.1], "Hf16": [8.78, 1.14, 3.91], "Hf17": [2.84, 3.65, 4.81], "O18": [5.08, 11.12, 8.54], "O19": [7.39, 2.62, 5.31], "O20": [8.07, 10.08, 10.47], "O21": [9.92, 3.2, 11.4], "O22": [4.56, 1.51, 2.3], "O23": [4.51, 2.45, 4.93], "O24": [8.38, 10.76, 4.04], "O25": [1.13, 10.72, 4.95], "O26": [1.14, 11.14, 7.56], "O27": [5.47, 7.88, 3.83], "O28": [8.85, 7.53, 6.06], "O29": [4.18, 7.17, 1.52], "O30": [2.45, 2.82, 10.64], "O31": [10.13, 10.99, 9.15], "O32": [10.37, 10.15, 6.42], "O33": [10.85, 6.95, 7.58], "O34": [1.98, 6.53, 2.33], "O35": [0.61, 4.25, 0.92], "O36": [5.68, 4.45, 6.58], "O37": [0.27, 2.0, 8.65], "O38": [9.81, 2.66, 5.28], "O39": [4.0, 8.75, 7.37], "O40": [4.64, 1.43, 10.72], "O41": [2.02, 6.72, 7.61], "O42": [6.63, 2.12, 0.71], "O43": [2.31, 2.56, 3.18], "O44": [0.53, 8.11, 9.31], "O45": [8.84, 2.58, 2.45], "O46": [6.76, 9.24, 5.72], "O47": [8.51, 5.93, 8.13], "O48": [2.34, 0.88, 1.07], "O49": [6.34, 3.58, 2.67], "O50": [1.36, 5.11, 4.4], "O51": [9.48, 10.23, 1.32], "O52": [10.56, 0.79, 2.93], "O53": [6.78, 1.02, 3.3], "O54": [6.97, 9.44, 1.51], "O55": [10.72, 6.71, 1.57], "O56": [3.85, 10.98, 6.02], "O57": [3.78, 7.14, 5.62], "O58": [7.65, 5.52, 4.67], "O59": [10.01, 5.72, 10.44], "O60": [7.64, 3.94, 10.27], "O61": [2.98, 5.41, 11.24], "O62": [4.44, 6.16, 8.07], "O63": [8.8, 0.68, 6.1], "O64": [1.87, 8.01, 0.22], "O65": [6.29, 0.24, 6.39], "O66": [1.07, 8.8, 6.71], "O67": [2.98, 0.01, 3.55], "O68": [2.47, 0.39, 9.62], "O69": [3.12, 4.03, 7.05], "O70": [11.27, 0.98, 0.4], "O71": [0.74, 10.19, 10.8], "O72": [3.01, 9.03, 3.99], "O73": [6.84, 1.36, 8.74], "O74": [4.89, 3.74, 9.03], "O75": [7.73, 10.74, 7.99], "O76": [4.26, 5.01, 4.05], "O77": [1.16, 2.95, 5.82], "O78": [8.34, 5.67, 1.42], "O79": [8.46, 7.83, 3.58], "O80": [10.28, 5.95, 4.47], "O81": [1.17, 4.69, 9.47], "O82": [10.96, 4.36, 7.49], "O83": [5.42, 10.47, 3.91], "O84": [8.8, 7.98, 0.19], "O85": [8.98, 8.61, 8.41], "O86": [11.08, 3.72, 3.33], "O87": [8.7, 2.96, 7.78], "O88": [1.09, 10.15, 2.43], "O89": [2.82, 9.36, 9.46], "Si90": [2.98, 1.28, 2.51], "Si91": [8.6, 2.3, 6.36], "Si92": [3.53, 7.18, 7.22], "Si93": [1.56, 8.88, 10.3], "Si94": [0.46, 10.25, 6.33], "Si95": [6.07, 2.03, 2.23], "Si96": [6.41, 0.03, 7.99], "Si97": [2.75, 6.85, 0.89], "Si98": [9.26, 7.24, 7.6], "Si99": [3.07, 1.34, 10.81], "Si100": [0.71, 7.64, 7.78], "Si101": [1.84, 4.31, 10.87], "Si102": [9.43, 6.55, 0.59], "Si103": [4.55, 4.57, 7.71], "Si104": [8.79, 6.67, 4.64], "Si105": [8.82, 10.08, 9.07], "Si106": [8.27, 9.43, 0.6], "Si107": [2.06, 10.32, 3.7], "Pb108": [3.26, 10.63, 8.06]}}, "gap_in_hse06_ev": 5.85, "gap_in_r2scan_ev": 4.68, "levels": [{"charges": "+1/0", "above_valence_edge_in_hse06_ev": 0.93, "below_conduction_edge_in_hse06_ev": 4.92, "above_valence_edge_in_r2scan_ev": 0.3, "notes_on_hse06": ["Here a carrier lies mainly on the film's atoms beyond the defect's first neighbours at charge +1, in a trap that the film has anyway or that the defect made."]}, {"charges": "0/−1", "above_valence_edge_in_hse06_ev": 2.44, "below_conduction_edge_in_hse06_ev": 3.41, "above_valence_edge_in_r2scan_ev": 1.52}, {"charges": "−1/−2", "above_valence_edge_in_hse06_ev": 2.15, "below_conduction_edge_in_hse06_ev": 3.7, "above_valence_edge_in_r2scan_ev": 1.42}, {"charges": "0/−2", "above_valence_edge_in_hse06_ev": 2.3, "below_conduction_edge_in_hse06_ev": 3.55, "above_valence_edge_in_r2scan_ev": 1.47}], "vertical_levels": [{"from_charge": "0", "to_charge": "−1", "above_valence_edge_in_hse06_ev": 4.32, "below_conduction_edge_in_hse06_ev": 1.53}, {"from_charge": "−1", "to_charge": "0", "above_valence_edge_in_hse06_ev": 0.56, "below_conduction_edge_in_hse06_ev": 5.29}, {"from_charge": "−1", "to_charge": "−2", "above_valence_edge_in_hse06_ev": 3.46, "below_conduction_edge_in_hse06_ev": 2.39}, {"from_charge": "−2", "to_charge": "−1", "above_valence_edge_in_hse06_ev": 1.08, "below_conduction_edge_in_hse06_ev": 4.78}], "u_by_charge_in_hse06_ev": {"−1": -0.29}, "states_in_hse06": [{"charge": "+1", "unpaired_electrons": 1, "carriers": "some trapped elsewhere in the film", "lowest_of_the_charges_tried_at_fermi_levels": "below 0.93 eV", "formation_energy_in_r2scan_ev": 8.53, "correction_included_in_hse06_ev": 0.08, "bonds_of_the_added_Pb": "O at 1.99, O at 2.04, O at 2.09, O at 2.21, O at 2.33 Å", "atoms_with_most_spin": [{"atom": "O59", "spin": 0.55, "from_the_added_atom_angstrom": 7.0, "bonds": "Si at 1.68, Hf at 2.15 Å"}, {"atom": "O47", "spin": 0.42, "from_the_added_atom_angstrom": 7.5, "bonds": "Si at 1.63, Hf at 2.11 Å"}], "other_minima": [{"uncorrected_energy_over_this_in_hse06_ev": 0.87, "unpaired_electrons": 1}, {"uncorrected_energy_over_this_in_hse06_ev": 0.89, "unpaired_electrons": 1, "carriers": "on or beside the defect"}], "unpaired_electrons_tried_in_either_method": [1], "starts": {"HSE06": 4, "r²SCAN": 15}, "largest_force_ev_per_angstrom": 0.029, "relaxed_positions_of_atoms_that_moved_over_0.15_angstrom": {"Hf5": [0.12, 0.44, 9.5], "Hf8": [5.08, 0.46, 4.73], "Hf14": [1.18, 3.26, 7.9], "Hf15": [9.63, 3.96, 9.3], "O21": [9.92, 3.35, 11.39], "O26": [1.02, 11.41, 7.54], "O28": [8.7, 6.95, 6.39], "O30": [2.98, 3.18, 11.23], "O33": [10.95, 7.1, 7.65], "O34": [1.91, 6.71, 2.37], "O37": [-0.4, 2.23, 8.79], "O40": [4.57, 1.3, 10.54], "O44": [0.76, 8.25, 9.38], "O47": [8.88, 5.85, 8.74], "O54": [7.11, 9.18, 1.53], "O55": [10.58, 6.6, 1.61], "O58": [7.65, 5.43, 4.52], "O59": [10.25, 5.71, 10.37], "O60": [7.73, 3.71, 10.21], "O61": [2.74, 5.82, 11.15], "O64": [1.97, 8.44, 0.35], "O65": [6.36, 0.13, 6.26], "O66": [1.15, 9.02, 6.87], "O68": [2.09, 1.25, 9.56], "O70": [11.11, 1.09, 0.45], "O71": [0.7, 10.43, 10.77], "O73": [6.86, 1.39, 8.55], "O78": [8.16, 5.74, 1.12], "O79": [8.58, 7.86, 3.93], "O81": [1.37, 4.32, 9.53], "O82": [11.16, 4.36, 7.55], "O84": [9.0, 8.03, 0.03], "O87": [8.7, 3.12, 7.7], "O89": [2.93, 9.83, 9.64], "Si93": [1.65, 9.18, 10.35], "Si97": [2.68, 7.12, 0.94], "Si98": [9.35, 7.13, 7.84], "Si99": [3.05, 1.6, 10.84], "Si100": [0.81, 7.77, 7.85], "Si101": [1.97, 4.42, 11.0], "Si104": [8.79, 6.54, 4.81], "Pb108": [3.21, 10.68, 7.86]}}, {"charge": "0", "unpaired_electrons": 0, "lowest_of_the_charges_tried_at_fermi_levels": "above 0.93 eV and below 2.30 eV", "formation_energy_in_r2scan_ev": 8.83, "bonds_of_the_added_Pb": "O at 2.02, O at 2.03, O at 2.15, O at 2.24, O at 2.27, O at 2.30 Å", "unpaired_electrons_tried_in_either_method": [0], "starts": {"HSE06": 1, "r²SCAN": 9}, "largest_force_ev_per_angstrom": 0.01, "relaxed_positions_of_atoms_that_moved_over_0.15_angstrom": {"O18": [5.25, 10.97, 8.67], "O30": [2.54, 2.84, 10.79], "O44": [0.68, 8.22, 9.21], "O65": [6.21, 0.38, 6.5], "O73": [6.95, 1.27, 8.87], "O89": [3.02, 9.41, 9.68]}}, {"charge": "−1", "unpaired_electrons": 1, "carriers": "on or beside the defect", "formation_energy_in_r2scan_ev": 10.35, "correction_included_in_hse06_ev": 0.24, "bonds_of_the_added_Pb": "O at 2.08, O at 2.09, O at 2.29, O at 2.30 Å", "atoms_with_most_spin": [{"atom": "Pb108", "spin": 0.34}, {"atom": "O89", "spin": 0.24, "from_the_added_atom_angstrom": 2.1, "bonds": "Si at 1.59, Pb at 2.09 Å"}, {"atom": "O56", "spin": 0.15, "from_the_added_atom_angstrom": 2.3, "bonds": "Hf at 2.02, Hf at 2.10, Pb at 2.30 Å"}, {"atom": "O18", "spin": 0.1, "from_the_added_atom_angstrom": 2.1, "bonds": "Si at 1.56, Pb at 2.08 Å"}], "unpaired_electrons_tried_in_either_method": [1], "starts": {"HSE06": 1, "r²SCAN": 15}, "largest_force_ev_per_angstrom": 0.018, "relaxed_positions_of_atoms_that_moved_over_0.15_angstrom": {"Hf5": [0.09, 0.46, 9.46], "Hf8": [5.17, 0.47, 4.84], "Hf14": [1.12, 3.19, 7.9], "Hf15": [9.54, 4.15, 9.26], "O18": [5.42, 10.84, 8.59], "O26": [0.72, 11.74, 7.44], "O28": [8.83, 7.26, 6.2], "O30": [3.02, 3.21, 11.27], "O31": [10.19, 10.8, 9.27], "O33": [10.94, 7.14, 7.68], "O37": [-0.44, 2.28, 8.85], "O38": [9.75, 2.81, 5.23], "O40": [4.52, 1.28, 10.48], "O41": [2.02, 6.93, 7.61], "O44": [0.7, 8.19, 9.52], "O47": [8.77, 5.75, 8.32], "O54": [7.09, 9.25, 1.51], "O56": [3.99, 11.0, 5.91], "O59": [10.25, 5.63, 10.45], "O61": [2.72, 5.83, 11.17], "O63": [8.91, 0.76, 6.02], "O64": [1.85, 8.4, 0.52], "O65": [6.47, 0.13, 6.36], "O66": [1.07, 9.23, 7.13], "O68": [2.03, 1.33, 9.6], "O70": [11.1, 1.08, 0.46], "O71": [0.85, 10.48, 10.77], "O75": [7.95, 10.8, 7.98], "O78": [8.28, 5.72, 1.26], "O79": [8.53, 7.81, 3.73], "O81": [1.48, 4.31, 9.47], "O82": [11.15, 4.35, 7.53], "O84": [8.98, 7.97, 0.08], "O85": [8.89, 8.5, 8.46], "O88": [1.01, 10.25, 2.54], "O89": [3.06, 9.48, 9.73], "Si93": [1.67, 9.12, 10.43], "Si94": [0.38, 10.52, 6.41], "Si96": [6.54, -0.04, 7.98], "Si97": [2.65, 7.1, 0.99], "Si98": [9.32, 7.1, 7.73], "Si99": [3.02, 1.64, 10.86], "Si100": [0.75, 7.86, 7.94], "Si101": [1.97, 4.42, 10.98], "Pb108": [3.39, 10.76, 8.11]}}, {"charge": "−2", "unpaired_electrons": 0, "carriers": "on or beside the defect", "lowest_of_the_charges_tried_at_fermi_levels": "above 2.30 eV", "formation_energy_in_r2scan_ev": 11.77, "correction_included_in_hse06_ev": 0.81, "bonds_of_the_added_Pb": "O at 2.15, O at 2.18, O at 2.37 Å", "unpaired_electrons_tried_in_either_method": [0, 2], "starts": {"HSE06": 1, "r²SCAN": 17}, "largest_force_ev_per_angstrom": 0.036, "relaxed_positions_of_atoms_that_moved_over_0.15_angstrom": {"Hf5": [0.11, 0.43, 9.44], "Hf8": [5.36, 0.52, 4.94], "Hf14": [1.13, 3.11, 7.94], "Hf15": [9.56, 4.08, 9.23], "O18": [5.61, 10.61, 8.7], "O19": [7.23, 2.45, 5.31], "O22": [4.48, 1.54, 2.12], "O25": [1.24, 10.78, 5.08], "O26": [0.6, 11.84, 7.39], "O28": [8.84, 7.21, 6.18], "O29": [4.04, 7.34, 1.58], "O30": [3.08, 3.31, 11.23], "O31": [10.31, 10.65, 9.33], "O33": [10.97, 7.13, 7.65], "O34": [1.92, 6.59, 2.48], "O37": [-0.5, 2.26, 8.87], "O38": [9.64, 2.87, 5.18], "O39": [4.16, 8.77, 7.33], "O40": [4.46, 1.29, 10.42], "O41": [2.03, 7.0, 7.64], "O44": [0.62, 8.18, 9.56], "O47": [8.81, 5.68, 8.27], "O48": [2.21, 1.08, 0.98], "O54": [7.11, 9.24, 1.52], "O55": [10.64, 6.57, 1.65], "O56": [4.1, 11.11, 5.85], "O58": [7.65, 5.38, 4.6], "O59": [10.22, 5.58, 10.44], "O60": [7.64, 3.79, 10.21], "O61": [2.66, 5.89, 11.18], "O63": [8.97, 0.76, 5.95], "O64": [1.63, 8.38, 0.63], "O65": [6.6, 0.05, 6.47], "O66": [1.03, 9.3, 7.21], "O67": [2.92, -0.03, 3.36], "O68": [1.95, 1.52, 9.58], "O70": [11.06, 1.03, 0.42], "O71": [0.98, 10.5, 10.74], "O75": [8.13, 10.8, 8.02], "O77": [1.16, 2.78, 5.85], "O78": [8.24, 5.68, 1.23], "O79": [8.51, 7.75, 3.71], "O81": [1.46, 4.33, 9.45], "O82": [11.14, 4.28, 7.54], "O83": [5.56, 10.51, 3.87], "O84": [8.98, 7.92, 0.09], "O85": [8.91, 8.42, 8.47], "O88": [0.93, 10.19, 2.59], "O89": [3.1, 9.15, 9.77], "Si93": [1.69, 9.03, 10.45], "Si94": [0.38, 10.56, 6.42], "Si96": [6.65, -0.17, 8.1], "Si97": [2.56, 7.14, 1.04], "Si98": [9.35, 7.05, 7.71], "Si99": [3.0, 1.74, 10.83], "Si100": [0.74, 7.9, 7.97], "Si101": [1.96, 4.46, 10.95], "Si104": [8.79, 6.53, 4.71], "Si105": [8.94, 9.89, 9.12], "Si106": [8.38, 9.32, 0.57], "Pb108": [3.5, 10.78, 8.39]}}]}